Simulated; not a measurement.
{"formula": "Co2Ti3Sb(PO4)6", "space_group": "P1", "property": "electric field gradients and quadrupole couplings", "method": {"name": "r²SCAN+U (U = 2.3 eV on Co and 1.4 eV on Ti)", "program": "dft", "known_error": "In our tests on 74 crystals, none a known magnet or with a U, 83 quadrupole couplings lay typically 10% from the measured ones, but small ones can be far off, and in four salts with nearly degenerate d orbitals Fe's Mössbauer splittings were mostly 1.6 to 3 times too large."}, "notes": ["The gradients are for atoms at rest. Vzz is the tensor's principal value of largest size. A coupling is the size of eQVzz/h, for the isotope's tabulated quadrupole moment Q (Stone, IAEA, INDC(NDS)-0833, 2021). A site's number counts its element's sites in the structure's order.", "Spin–orbit coupling is left out, which can move the gradients at and beside Sb. In our tests it moved some heavy elements' by next to nothing, and Bi's in Bi₂Se₃ by over half.", "The gradients are those of the magnetic state, whose order, uneven filling of the orbitals or slight distortion can give a site a gradient or an asymmetry that the structure's symmetry forbids. Where it makes a site's atoms differ, the largest is given. An NQR line leaves out the hyperfine field of that order, which would split it.", "The remaining notes are on the crystal's structure and ground state.", "In our tests on oxides, the gap in r²SCAN with a U missed measured ones by 0.5 eV on average, and was about as often too wide as too narrow.", "r²SCAN+U can choose the wrong magnetic order, or give one to a crystal that really has none.", "With a U, an order of the d orbitals can distort a crystal far more than it really does."], "caution": "Some of these results are doubtful; see the notes after them.", "values": {"sites": {"Co1": {"Vzz_1e21_V_per_m2": 7.45, "asymmetry": 0.99, "isotope": "59Co", "quadrupole_coupling_size_MHz": 75.6, "highest_NQR_line_MHz": 14.5}, "Co2": {"Vzz_1e21_V_per_m2": -6.9, "asymmetry": 0.95, "isotope": "59Co", "quadrupole_coupling_size_MHz": 70.1, "highest_NQR_line_MHz": 13.5}, "Ti1": {"Vzz_1e21_V_per_m2": 8.17, "asymmetry": 0.59, "isotope": "49Ti", "quadrupole_coupling_size_MHz": 48.8, "highest_NQR_line_MHz": 10.1}, "Ti2": {"Vzz_1e21_V_per_m2": 0.96, "asymmetry": 0.53, "isotope": "49Ti", "quadrupole_coupling_size_MHz": 5.74, "highest_NQR_line_MHz": 1.19}, "Ti3": {"Vzz_1e21_V_per_m2": 1.22, "asymmetry": 0.18, "isotope": "49Ti", "quadrupole_coupling_size_MHz": 7.26, "highest_NQR_line_MHz": 1.55}, "Sb": {"Vzz_1e21_V_per_m2": -1.96, "asymmetry": 0.73, "Vzz_axis": "at 43° to its shortest bond (to O)", "isotope": "121Sb", "quadrupole_coupling_size_MHz": 25.7, "highest_NQR_line_MHz": 7.12}, "P1": {"Vzz_1e21_V_per_m2": 1.75, "asymmetry": 0.78}, "P2": {"Vzz_1e21_V_per_m2": -2.53, "asymmetry": 0.83}, "P3": {"Vzz_1e21_V_per_m2": 1.65, "asymmetry": 0.69}, "P4": {"Vzz_1e21_V_per_m2": -2.18, "asymmetry": 0.96}, "P5": {"Vzz_1e21_V_per_m2": 1.77, "asymmetry": 0.6}, "P6": {"Vzz_1e21_V_per_m2": -2.18, "asymmetry": 0.63}, "O1": {"Vzz_1e21_V_per_m2": 10.5, "asymmetry": 0.82, "isotope": "17O", "quadrupole_coupling_size_MHz": 6.53, "highest_NQR_line_MHz": 1.78}, "O2": {"Vzz_1e21_V_per_m2": 9.21, "asymmetry": 0.71, "isotope": "17O", "quadrupole_coupling_size_MHz": 5.7, "highest_NQR_line_MHz": 1.58}, "O3": {"Vzz_1e21_V_per_m2": 9.69, "asymmetry": 0.02, "isotope": "17O", "quadrupole_coupling_size_MHz": 6.0, "highest_NQR_line_MHz": 1.8}, "O4": {"Vzz_1e21_V_per_m2": 7.89, "asymmetry": 0.35, "isotope": "17O", "quadrupole_coupling_size_MHz": 4.88, "highest_NQR_line_MHz": 1.43}, "O5": {"Vzz_1e21_V_per_m2": 9.57, "asymmetry": 0.65, "isotope": "17O", "quadrupole_coupling_size_MHz": 5.92, "highest_NQR_line_MHz": 1.66}, "O6": {"Vzz_1e21_V_per_m2": 10.6, "asymmetry": 0.85, "isotope": "17O", "quadrupole_coupling_size_MHz": 6.56, "highest_NQR_line_MHz": 1.78}, "O7": {"Vzz_1e21_V_per_m2": 9.76, "asymmetry": 0.15, "isotope": "17O", "quadrupole_coupling_size_MHz": 6.04, "highest_NQR_line_MHz": 1.8}, "O8": {"Vzz_1e21_V_per_m2": 9.01, "asymmetry": 0.62, "isotope": "17O", "quadrupole_coupling_size_MHz": 5.58, "highest_NQR_line_MHz": 1.57}, "O9": {"Vzz_1e21_V_per_m2": 8.17, "asymmetry": 0.35, "isotope": "17O", "quadrupole_coupling_size_MHz": 5.06, "highest_NQR_line_MHz": 1.48}, "O10": {"Vzz_1e21_V_per_m2": 9.59, "asymmetry": 0.64, "isotope": "17O", "quadrupole_coupling_size_MHz": 5.94, "highest_NQR_line_MHz": 1.67}, "O11": {"Vzz_1e21_V_per_m2": 9.71, "asymmetry": 0.13, "isotope": "17O", "quadrupole_coupling_size_MHz": 6.01, "highest_NQR_line_MHz": 1.8}, "O12": {"Vzz_1e21_V_per_m2": 9.66, "asymmetry": 0.04, "isotope": "17O", "quadrupole_coupling_size_MHz": 5.98, "highest_NQR_line_MHz": 1.79}, "O13": {"Vzz_1e21_V_per_m2": 9.6, "asymmetry": 0.63, "isotope": "17O", "quadrupole_coupling_size_MHz": 5.94, "highest_NQR_line_MHz": 1.67}, "O14": {"Vzz_1e21_V_per_m2": 8.97, "asymmetry": 0.63, "isotope": "17O", "quadrupole_coupling_size_MHz": 5.55, "highest_NQR_line_MHz": 1.56}, "O15": {"Vzz_1e21_V_per_m2": 10.1, "asymmetry": 0.1, "isotope": "17O", "quadrupole_coupling_size_MHz": 6.23, "highest_NQR_line_MHz": 1.87}, "O16": {"Vzz_1e21_V_per_m2": 9.67, "asymmetry": 0.04, "isotope": "17O", "quadrupole_coupling_size_MHz": 5.99, "highest_NQR_line_MHz": 1.8}, "O17": {"Vzz_1e21_V_per_m2": 9.13, "asymmetry": 0.61, "isotope": "17O", "quadrupole_coupling_size_MHz": 5.65, "highest_NQR_line_MHz": 1.6}, "O18": {"Vzz_1e21_V_per_m2": 9.37, "asymmetry": 0.74, "isotope": "17O", "quadrupole_coupling_size_MHz": 5.8, "highest_NQR_line_MHz": 1.6}, "O19": {"Vzz_1e21_V_per_m2": 10.1, "asymmetry": 0.1, "isotope": "17O", "quadrupole_coupling_size_MHz": 6.26, "highest_NQR_line_MHz": 1.88}, "O20": {"Vzz_1e21_V_per_m2": 9.58, "asymmetry": 0.03, "isotope": "17O", "quadrupole_coupling_size_MHz": 5.93, "highest_NQR_line_MHz": 1.78}, "O21": {"Vzz_1e21_V_per_m2": 10.5, "asymmetry": 0.82, "isotope": "17O", "quadrupole_coupling_size_MHz": 6.49, "highest_NQR_line_MHz": 1.77}, "O22": {"Vzz_1e21_V_per_m2": 8.3, "asymmetry": 0.31, "isotope": "17O", "quadrupole_coupling_size_MHz": 5.14, "highest_NQR_line_MHz": 1.51}, "O23": {"Vzz_1e21_V_per_m2": 9.31, "asymmetry": 0.71, "isotope": "17O", "quadrupole_coupling_size_MHz": 5.77, "highest_NQR_line_MHz": 1.6}, "O24": {"Vzz_1e21_V_per_m2": 10.2, "asymmetry": 0.1, "isotope": "17O", "quadrupole_coupling_size_MHz": 6.29, "highest_NQR_line_MHz": 1.88}}}, "structure": {"cell": {"a": 8.418, "b": 8.433, "c": 8.46, "alpha": 62.15, "beta": 62.14, "gamma": 62.23}, "sites": [["Co", "1a", 0, 0, 0], ["Co", "1a", 0.4906, 0.5005, 0.5012], ["Ti", "1a", 0.3466, 0.3483, 0.3509], ["Ti", "1a", 0.6453, 0.6472, 0.6414], ["Ti", "1a", 0.8555, 0.8538, 0.856], ["Sb", "1a", 0.157, 0.1559, 0.1474], ["P", "1a", 0.047, 0.749, 0.4529], ["P", "1a", 0.2465, 0.5568, 0.9254], ["P", "1a", 0.4575, 0.049, 0.7431], ["P", "1a", 0.5564, 0.928, 0.2441], ["P", "1a", 0.7441, 0.4556, 0.0452], ["P", "1a", 0.9298, 0.2464, 0.5594], ["O", "1a", 0.0526, 0.9109, 0.2614], ["O", "1a", 0.0877, 0.7511, 0.9327], ["O", "1a", 0.0988, 0.3118, 0.4914], ["O", "1a", 0.1801, 0.4288, 0.9084], ["O", "1a", 0.2382, 0.5915, 0.437], ["O", "1a", 0.2652, 0.0531, 0.9037], ["O", "1a", 0.311, 0.4772, 0.0944], ["O", "1a", 0.4057, 0.598, 0.7342], ["O", "1a", 0.4223, 0.9189, 0.1789], ["O", "1a", 0.4408, 0.2406, 0.5862], ["O", "1a", 0.4847, 0.0965, 0.3074], ["O", "1a", 0.5111, 0.8892, 0.6707], ["O", "1a", 0.5845, 0.4364, 0.2346], ["O", "1a", 0.5923, 0.7357, 0.4034], ["O", "1a", 0.6198, 0.0044, 0.8099], ["O", "1a", 0.6762, 0.512, 0.8814], ["O", "1a", 0.7377, 0.4053, 0.5941], ["O", "1a", 0.7514, 0.9307, 0.0862], ["O", "1a", 0.8082, 0.6185, 0.0052], ["O", "1a", 0.887, 0.6785, 0.5012], ["O", "1a", 0.9059, 0.2643, 0.0493], ["O", "1a", 0.9277, 0.1804, 0.4231], ["O", "1a", 0.9333, 0.0874, 0.7527], ["O", "1a", 0.9995, 0.8119, 0.6186]], "relaxed_in": "r²SCAN+U (U = 2.3 eV on Co and 1.4 eV on Ti)", "starting_structure": "a calculated one from the Alexandria database"}, "ground_state": {"method": "r²SCAN+U", "program": "dft", "energy_above_hull_meV_per_atom": 58, "magnetic_order": "ferrimagnetic", "kind_of_order_is_decided_in_this_method": false}, "notes_on_the_results": {"notes": ["By Löwdin's projections, Sb's p orbital along the axis of Vzz holds 0.52 electrons, and the two across it 0.52 each on average. These counts move charge from anions to cations, so they compare only between sites with like neighbours, and to about 0.03 electron. In our tests an imbalance of under 0.2 electron followed the gradient poorly.", "Where the asymmetry is near 1, Vzz's sign and axis say little.", "The remaining notes are on the crystal's structure and ground state.", "The crystal's relaxation began in space group R3 with 36 atoms in the primitive cell, and didn't keep that symmetry.", "The magnetic order is undecided, since the lowest states are too close to rank with confidence.", "The electrons with a U may settle in several states, and this is the lowest that a search found in this cell."]}, "run_times": {"this_property": ["r²SCAN+U single point with electric field gradients (36 atoms, 144 k-points, spin-polarised): 3.9 min on 16 vCPUs (AMD EPYC).", "r²SCAN+U single point (36 atoms, 144 k-points, spin-polarised): 6.1 min on 16 vCPUs (AMD EPYC).", "Together these used 2.7 vCPU-hours."]}}